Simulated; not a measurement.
{"formula": "BaFe(CO3)2", "space_group": "P-1", "property": "refractive index and optical absorption", "method": {"name": "r²SCAN+U by independent particles, moved to HSE06's gap, without excitons, local fields, phonons or spin–orbit coupling", "program": "our DFT code", "known_error": "We have no test on magnets, and in our tests on 54 other crystals with direct gaps over 1.2 eV, it missed the refractive index measured below the gap by 3% on average."}, "notes": ["In a magnet one shift for all transitions is crude, and those within an ion's own shell, which colour many such crystals, are missing.", "The onsets share the error of HSE06's gap. In our tests on 44 magnetic insulators of 3d metals, HSE06 missed the measured gap, mostly an edge of absorption, by 0.7 eV on average, and was usually too wide.", "The remaining notes are on the crystal's structure and ground state.", "The crystal's structure is within 0.1 Å of space group R-3.", "In our tests on oxides, the gap in r²SCAN with a U missed measured ones by 0.5 eV on average, and was about as often too wide as too narrow.", "r²SCAN+U can choose the wrong magnetic order, or give one to a crystal that really has none.", "With a U, an order of the d orbitals can distort a crystal far more than it really does."], "values": {"refractive_index_at_long_wavelengths": 1.72, "electronic_permittivity": 2.98, "refractive_index_at_589_nm": 1.75, "refractive_index_at_589_nm_by_polarisation": {"perpendicular to the ab plane": 1.61, "at 14° from a": 1.81, "at 44° from b": 1.81}, "birefringence_at_long_wavelengths": 0.188, "birefringence_at_589_nm": 0.201, "abbe_number": 46, "onset_of_direct_absorption_at_1_per_μm_eV": 4.87, "onset_above_band_gap_eV": 0.93, "onset_of_direct_absorption_at_10_per_μm_eV": 5.61, "direct_absorption_at_589_nm_per_μm": 0, "efficiency_of_an_ideal_solar_cell_0.5_μm_thick_by_direct_absorption_percent": 0.0}, "structure": {"cell": {"a": 5.059, "b": 5.082, "c": 6.343, "alpha": 67.06, "beta": 66.76, "gamma": 60.27}, "sites": [["Ba", "1a", 0, 0, 0], ["Fe", "1h", 0.5, 0.5, 0.5], ["C", "2i", 0.2423, 0.244, 0.2795], ["O", "2i", 0.0418, 0.5645, 0.7279], ["O", "2i", 0.3447, 0.961, 0.2707], ["O", "2i", 0.4347, 0.3444, 0.2753]], "relaxed_in": "r²SCAN+U (U = 2.5 eV on Fe)", "starting_structure": "a calculated one from the Open Quantum Materials Database"}, "ground_state": {"method": "r²SCAN+U", "program": "our DFT code", "energy_above_hull_meV_per_atom": 20, "magnetic_order": "antiferromagnetic"}, "repeats": [{"of": "an absorption spectrum", "report": ["Optical spectrum by independent particles, in VASP with r²SCAN+U, on the structure that r²SCAN+U relaxed in our DFT code, without excitons, local fields, phonons or spin–orbit coupling. It takes from our DFT code what the highest bands add to ε₁. VASP's own direct gap at our DFT code's k-point is 2.91 eV, against 3.28 in our DFT code. VASP's spectrum is moved to the first run's gaps in HSE06, which weren't repeated here.", "It gives: Kane energy of the transition across the least direct gap, 0.00 eV; photon energy at which absorption reaches 1 per μm, 4.74 eV; height of the onset of absorption above the band gap, 0.80 eV; absorption coefficient at 589 nm, 0.00 per μm; spread of the onset of absorption between polarisations, 0.32 eV; refractive index at 589 nm, 1.74; birefringence at 589 nm, 0.196; electronic permittivity by independent particles, 2.96; Abbe number, 50.3; long-wave birefringence by independent particles, 0.183; limiting solar efficiency of a film 500 nm thick, 0.0%."]}], "notes_on_the_results": {"notes": ["Every transition is moved up by 0.70 eV, which makes the least direct gap 3.98 eV, as in HSE06. The band gap in HSE06 is 3.94 eV, and without phonons nothing is absorbed between the two.", "The transition across r²SCAN+U's least direct gap is forbidden or nearly so: its Kane energy 2|p|²/m is under 0.01 eV. No transition at that point up to 3.0 eV higher has a mean Kane energy of 1 eV.", "Direct absorption that is under 1 per μm, but can still matter in a thick piece, begins at the least direct gap of 3.98 eV.", "Some polarisation reaches 1 per μm at 4.69 eV, and at 5.59 eV all of them do, a spread of 0.89 eV. The first polarisation lies at 55° from b and the last at 37° from c, 83° apart. In between, the strongest absorption falls back to 0.88 per μm, at 4.80 eV.", "Up to 11 eV, the mean ε₂, smoothed by 0.1 eV, has peaks of 2.0 at 7.2 eV, 3.2 at 8.5 eV and 3.0 at 10.0 eV.", "The remaining notes are on the crystal's structure and ground state.", "The crystal's relaxation began in space group R-3m with 10 atoms in the primitive cell, and didn't keep that symmetry."]}, "run_times": {"this_property": ["Our DFT code, HSE06 single point with band energies (20 atoms, 24 k-points, bands at 4 k-points, spin-polarised): 46 s on 16 vCPUs (AMD EPYC).", "Our DFT code, r²SCAN+U single point with independent-particle optics, 2 runs (20 atoms, 150 k-points, spin-polarised): 57 s (1 k-point for the optics, 51 empty bands) and 28 min (77 empty bands, k·p interpolation between the k-points) on 16 vCPUs (AMD EPYC).", "Together these used 8.0 vCPU-hours."]}}